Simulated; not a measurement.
{"formula": "Zr5Si3", "space_group": "I4/mcm", "property": "Bader charges", "method": {"name": "r²SCAN, with Bader's analysis of the density", "program": "our DFT code", "known_error": "In our tests on over 100 crystals, our DFT code's and VASP's mean charges of an element differed by 0.01 e in the median, and by about 0.3 e at most, in perchlorates, where our DFT code's match a calculation with all the electrons."}, "notes": ["Sites are numbered by element in the order of the structure's list, and are given only where an element's atoms differ by 0.05 e or more.", "A Bader charge is not an oxidation state: in a salt it's usually smaller, and in an alloy it also counts how the atoms share the space.", "Our own script averages the atoms' charges, and gives any maximum of the density on a bond between two like atoms of a non-metal or metalloid to those atoms.", "Electrons between the atoms, as in an electride, count as an atom's unless the density has a maximum there."], "caution": "The crystal's structure or ground state is in some doubt; see the notes after the results.", "values": {"mean_charges_e": {"Zr": 1.09, "Si": -1.82}, "charges_of_unlike_sites_e": {"Zr1": 0.93, "Zr2": 1.13, "Si1": -1.68, "Si2": -1.89}, "mean_basin_volumes_Å3": {"Zr": 16.2, "Si": 23.6}}, "structure": {"cell": {"a": 10.666, "c": 5.342}, "sites": [["Zr", "4b", 0, 0.5, 0.25], ["Zr", "16k", 0.0809, 0.2139, 0], ["Si", "4a", 0, 0, 0.25], ["Si", "8h", 0.1601, 0.6601, 0]], "relaxed_in": "r²SCAN", "starting_structure": "a calculated one from the Alexandria database"}, "ground_state": {"method": "r²SCAN", "program": "our DFT code", "energy_above_hull_meV_per_atom": 68, "magnetic_order": "none"}, "notes_on_the_results": {"notes": ["The remaining notes are on the crystal's structure and ground state.", "Another structure of this formula, a measured one (COD 1540890) in space group P6_3/mcm, lies 46 meV per atom below the crystal."]}, "run_times": {"this_property": ["Our DFT code, r²SCAN single point with Bader charges (16 atoms, 320 k-points): 36 s on 4 vCPUs (AMD EPYC)."]}}